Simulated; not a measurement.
{"subject": "A step of wet etching: the Ge–Ge bond of GeH(OH)₂–GeH₃, attacked in water by HO₂⁻, as an oxidant, with 3 further water molecules", "context": "The cluster is a free molecule that stands for one site of germanium, with no lattice to hold it. The etchant is met in the SC-1 clean. Clusters and etchants are crossed systematically, so this needn't be a workable etch, and one step's rate isn't a film's etch rate.", "cluster_smiles": "[OH][GeH:1]([OH])[GeH3:2]", "etchant_smiles": "[O-:3][OH:4]", "numbered_atoms": "1 is the centre, 2 leaves it, and 3 or an atom like it attacks, and parts from 4. Protons on N, O, S and halogens are free to move, so the names are of the starting forms.", "total_charge": -1, "method": {"search": "A learned potential (OrbMol-v2), with a correction for the solvent that we fitted to DFT, searched at random for the complexes, intermediates and saddles, with protons passing directly or by way of the other molecules. It kept only paths on which the named etchant breaks the named bond, though a water may bind the centre too, and which leave the cluster's other bonds whole. So an attack by another of the molecules, on another bond or on a capping group may be faster. Most of that search ran on a quicker network that we taught to copy the potential, which then refined the lowest. All structures are closed shells, so no path by way of radicals, or of the solid's own electrons and holes, was searched.", "structures_and_vibrations": "B3LYP-D4 in PySCF, in a C-PCM continuum of water with SMD's radii (but at least 2 Å for metals), then converged the lowest candidates, followed each saddle downhill to both its ends by relaxations in short steps, and gave the vibrations, by differences of its forces. Its basis is def2-SVP on H to F, and def2-TZVP on heavier atoms without the main groups' f functions, with diffuse functions on N, chalcogens and halogens. Every structure, vibration and energy here is from DFT or beyond. ", "energies": "Final energies are single points by PySCF, in the def2-TZVPD basis with density fitting, in SMD's continuum of water at 25 °C, with SMD18's radii for Br and I and at least 2 Å for each metal. Elements past Kr have def2's scalar-relativistic core potentials, and there is no other relativity, no spin–orbit coupling and no counterpoise correction. The second continuum is C-PCM, with 1.2 times the van der Waals radii (1.32 Å for H, and at least 2.4 Å for metals) and no surface tensions. The values in a vacuum are on the same structures. There most ions with two or more negative charges don't bind their last electrons, which only the basis holds in. CCSD(T) is a composite estimate of its basis limit in a vacuum, with ωB97M-V's solvation energy added: Hartree–Fock in quadruple zeta, MP2's correlation extrapolated from triple and quadruple zeta (both by PySCF), and Psi4's DLPNO-CCSD(T) less its local MP2 in triple zeta, with its normal cut-offs, but for a tight one on pairs and looser ones on triples. The bases are jun-cc-pV(n+d)Z for H, B to F and Al to Cl, cc-pwCVnZ for the d block, and aug-cc-pwCVnZ less its highest diffuse shell for the heavier p block, with core potentials from Cu on. The d block's outer cores and the heavier p block's d shells are correlated, and other cores are frozen. On 14 small reactions of ours, the local approximation was 0.014 eV (0.6% of their mean size) from canonical CCSD(T) on average, and at most 0.04 eV (3%), and bound every complex a little too weakly.", "charges_and_bond_orders": "Charges, Wiberg's bond orders (both in intrinsic atomic orbitals) and frontier levels are ωB97M-V's in SMD. Atoms are numbered by their lines in that point's own structure, and angles are in degrees.", "free_energies": "A free energy adds to each method's energy the zero-point and thermal terms of a rigid rotor and harmonic oscillator, with Grimme's free-rotor entropy for soft modes, at 1 mol/L. Each state is the lowest arrangement that was found for it, with no symmetry number or entropy of conformers, so values are for one bond. Changes of conformer and of hydrogen bonds, the moves of protons away from an intermediate's centre or within the reactants' and products' complexes, and a metal's uptake of water are all taken to be fast.", "barriers_and_rates": "The barrier is the largest rise in free energy along the path, from the separate reactants, their complex, or any intermediate that is reached before that rise's top. B3LYP-D4, with estimated thermal terms, judges which minima off the path are so reached. But where such a minimum seemed deep enough to raise the barrier, and its way in lay within about 30 kJ/mol of that top, ωB97M-V at 25 °C settles it for all methods. Every method's barrier is along the path that is lowest by ωB97M-V, which needn't be its own lowest. Rates are Eyring's, with no tunnelling or recrossing. The continuum is that of pure water at 25 °C at every temperature, which is a rough stand-in for a hot or concentrated bath, and its own entropy is counted in the energy. Bringing molecules together costs a gas's entropy here, so a barrier from the separate reactants probably grows too fast with temperature, by roughly 15 kJ/mol in 100 K, and these rates give no reliable activation energy."}, "known_errors": "These calculations missed their check against measurements, in every method. On 31 measured rates of molecules in water, ωB97M-V's barriers are 13 kJ/mol (17%) off on average, which is over a hundredfold in rate. It orders 49 of 53 clearly different pairs of molecules' rates rightly, but its differences are about as far off as the measured ones are large. Against 19 etch rates of Si, Ge and their compounds, each taken as one site's barrier, it's 27 kJ/mol (30%) off, and orders only 16 of 21 clear pairs rightly, so it doesn't predict selectivities. Its 22 activation energies are 30 kJ/mol (51%) too low on average. No molecule tested an oxidation, fluoride's attack on Si, or any bond of Si or Ge but Si–O, and nothing tested HfO₂, ZrO₂, a low-k film or any III–V compound but AlN. For bonds of Ge, ωB97M-V rightly makes SiGe slower than Si in TMAH, but with a barrier 40 kJ/mol (46%) too high. That of Ge in H₂O₂ is 57 (83%) too high, which wrongly makes it slower than Si there, though it really etches far faster. In our oxidations by peroxides, ωB97M-V is on average 14 kJ/mol (about 12% of the barrier) above CCSD(T) at 100 highest saddles whose O–O is over 1.7 Å, by up to 49, but on average level with it at 292 shorter ones. So a barrier with a long O–O is probably too high, and its choice between two mechanisms with unlike O–O lengths is unreliable. The products' complex is the lowest oxidised form that was found, which may lie further steps beyond the last saddle. In our own tests, three new searches in place of the one, with an earlier and less thorough way of following them up, moved 102 barriers by 4 kJ/mol (6%) on average, 13 of them by over 10, and by at most 26. Converging and vibrating the structures again in a triple-zeta basis on every atom moved 21 smaller cases' barriers by 1.2 kJ/mol (1.4%) on average, and by at most 4. The forces leave out the grid's response. Adding it, on a finer grid, moved 34 structures' free energies by 0.3 kJ/mol on average (0.4% of a typical barrier), and by at most 3.", "separate_reactants": {"about": "The zero of every level is the cluster alone at 1 mol/L, and the etchant together with its waters at 1 mol/L, each in the continuum. The etchant's waters are arranged as in a further search, for forms with fewer hydrogen bonds, whose softer vibrations lower the free energy. ", "cluster": {"centre": "Ge2", "centre's_charge": 1.05, "centre's_neighbours": [{"atoms": "Ge2–Ge4", "group": "GeH₃, which leaves", "length_ang": 2.439, "bond_order": 0.94, "charge": 0.25}, {"atoms": "Ge2–O1", "group": "OH", "length_ang": 1.823, "bond_order": 0.74, "charge": -0.89, "hydrogen_bonds_accepted": 0, "angle_from_the_leaving_atom": 111}, {"atoms": "Ge2–O3", "group": "OH", "length_ang": 1.823, "bond_order": 0.74, "charge": -0.89, "hydrogen_bonds_accepted": 0, "angle_from_the_leaving_atom": 111}, {"atoms": "Ge2–H6", "group": "H", "length_ang": 1.534, "bond_order": 0.93, "charge": -0.1, "angle_from_the_leaving_atom": 121}], "highest_filled_eV": -9.793, "lowest_empty_eV": 1.009}, "etchant_with_its_waters": {"molecules": "HO₂⁻ + 3 H₂O", "highest_filled_eV": -8.871, "imaginary_modes_counted_as_real_per_cm": ["54i"]}}, "mechanism": "oxidation in several steps", "lowest_path_found": [{"point": "the reactants' complex", "molecules": "Ge₂H₆O₂ + HO₂⁻ + 3 H₂O", "free_energy_at_25_C_kJ_per_mol": {"ωB97M-V": 23.1, "PBE0-D3(BJ)": 18.3, "r²SCAN-D4": 13.5, "LC-ωPBE-D3(BJ)": 25.6, "ωB97M-V in C-PCM": 19.1}, "energy_without_thermal_terms_by_ωB97M-V_kJ_per_mol": -50.2, "centre": "Ge2", "centre's_charge": 1.04, "centre's_neighbours": [{"atoms": "Ge2–Ge4", "group": "GeH₃, which leaves", "length_ang": 2.439, "bond_order": 0.93, "charge": 0.23}, {"atoms": "Ge2–O1", "group": "OH", "length_ang": 1.824, "bond_order": 0.73, "charge": -0.88, "hydrogen_bonds_accepted": 1, "angle_from_the_leaving_atom": 110}, {"atoms": "Ge2–O3", "group": "OH", "length_ang": 1.809, "bond_order": 0.77, "charge": -0.91, "hydrogen_bonds_accepted": 0, "angle_from_the_leaving_atom": 111}, {"atoms": "Ge2–H11", "group": "H", "length_ang": 1.537, "bond_order": 0.92, "charge": -0.1, "angle_from_the_leaving_atom": 120}]}, {"point": "saddle 1", "what": "Between the two ends of its descents, Ge2–O5 forms.", "unstable_mode_per_cm": "49i", "that_mode_mostly_changes": ["Ge2–O5"], "free_energy_at_25_C_kJ_per_mol": {"ωB97M-V": 41.3, "PBE0-D3(BJ)": 42.5, "r²SCAN-D4": 36.6, "LC-ωPBE-D3(BJ)": 47.8, "ωB97M-V in C-PCM": 33.1}, "energy_without_thermal_terms_by_ωB97M-V_kJ_per_mol": -33.1, "centre": "Ge2", "centre's_charge": 1.03, "centre's_neighbours": [{"atoms": "Ge2–Ge4", "group": "GeH₃, which leaves", "length_ang": 2.433, "bond_order": 0.94, "charge": 0.25}, {"atoms": "Ge2–O1", "group": "OH", "length_ang": 1.829, "bond_order": 0.71, "charge": -0.86, "hydrogen_bonds_accepted": 1, "angle_from_the_leaving_atom": 112}, {"atoms": "Ge2–O3", "group": "OH", "length_ang": 1.853, "bond_order": 0.68, "charge": -0.92, "hydrogen_bonds_accepted": 0, "angle_from_the_leaving_atom": 106}, {"atoms": "Ge2–O5", "group": "O(O)", "length_ang": 2.613, "bond_order": 0.14, "charge": -0.55, "hydrogen_bonds_accepted": 2, "angle_from_the_leaving_atom": 83}, {"atoms": "Ge2–H11", "group": "H", "length_ang": 1.533, "bond_order": 0.91, "charge": -0.11, "angle_from_the_leaving_atom": 125}]}, {"point": "intermediate 1", "what": "an adduct", "molecules": "Ge₂H₇O₄⁻ + 3 H₂O", "free_energy_at_25_C_kJ_per_mol": {"ωB97M-V": 30.4, "PBE0-D3(BJ)": 33.2, "r²SCAN-D4": 24.4, "LC-ωPBE-D3(BJ)": 41.0, "ωB97M-V in C-PCM": 15.5}, "energy_without_thermal_terms_by_ωB97M-V_kJ_per_mol": -47.2, "centre": "Ge2", "centre's_charge": 1.04, "centre's_neighbours": [{"atoms": "Ge2–Ge4", "group": "GeH₃, which leaves", "length_ang": 2.45, "bond_order": 0.9, "charge": 0.21}, {"atoms": "Ge2–O1", "group": "OH", "length_ang": 1.936, "bond_order": 0.56, "charge": -0.96, "hydrogen_bonds_accepted": 0, "angle_from_the_leaving_atom": 96}, {"atoms": "Ge2–O3", "group": "OH", "length_ang": 1.863, "bond_order": 0.65, "charge": -0.85, "hydrogen_bonds_accepted": 1, "angle_from_the_leaving_atom": 116}, {"atoms": "Ge2–O5", "group": "O(O)", "length_ang": 2.053, "bond_order": 0.42, "charge": -0.54, "hydrogen_bonds_accepted": 1, "angle_from_the_leaving_atom": 85}, {"atoms": "Ge2–H11", "group": "H", "length_ang": 1.544, "bond_order": 0.88, "charge": -0.14, "angle_from_the_leaving_atom": 129}]}, {"point": "saddle 2", "what": "Between the two ends of its descents, Ge4–O5 forms, Ge2–Ge4 breaks, O5–O6 breaks and H18 moves from O7 to O6.", "unstable_mode_per_cm": "491i", "that_mode_mostly_changes": ["O5–O6", "Ge4–O5"], "free_energy_at_25_C_kJ_per_mol": {"ωB97M-V": 97.0, "PBE0-D3(BJ)": 84.1, "r²SCAN-D4": 46.6, "LC-ωPBE-D3(BJ)": 127.6, "ωB97M-V in C-PCM": 80.8}, "energy_without_thermal_terms_by_ωB97M-V_kJ_per_mol": 20.2, "centre": "Ge2", "centre's_charge": 1.17, "centre's_neighbours": [{"atoms": "Ge2–Ge4", "group": "GeH₃(O), which leaves", "length_ang": 2.594, "bond_order": 0.62, "charge": 0.25}, {"atoms": "Ge2–O1", "group": "OH", "length_ang": 1.895, "bond_order": 0.58, "charge": -0.89, "hydrogen_bonds_accepted": 1, "angle_from_the_leaving_atom": 93}, {"atoms": "Ge2–O3", "group": "OH", "length_ang": 1.849, "bond_order": 0.66, "charge": -0.86, "hydrogen_bonds_accepted": 1, "angle_from_the_leaving_atom": 135}, {"atoms": "Ge2–O5", "group": "O(Ge)(O)", "length_ang": 1.894, "bond_order": 0.6, "charge": -0.57, "hydrogen_bonds_accepted": 0, "angle_from_the_leaving_atom": 62}, {"atoms": "Ge2–H11", "group": "H", "length_ang": 1.544, "bond_order": 0.87, "charge": -0.14, "angle_from_the_leaving_atom": 115}], "other_changing_bonds": [{"atoms": "Ge4–O5", "length_ang": 2.395, "bond_order": 0.26}, {"atoms": "O5–O6", "length_ang": 1.707, "bond_order": 0.7}]}, {"point": "the products' complex", "molecules": "Ge₂H₅O₃⁻ + 4 H₂O", "free_energy_at_25_C_kJ_per_mol": {"ωB97M-V": -352.6, "PBE0-D3(BJ)": -341.4, "r²SCAN-D4": -356.4, "LC-ωPBE-D3(BJ)": -346.8, "ωB97M-V in C-PCM": -362.1}, "energy_without_thermal_terms_by_ωB97M-V_kJ_per_mol": -434.2, "centre": "Ge2", "centre's_charge": 1.41, "centre's_neighbours": [{"atoms": "Ge2–Ge4", "group": "GeH₃(O), which leaves", "length_ang": 3.253, "bond_order": 0, "charge": 0.82}, {"atoms": "Ge2–O1", "group": "O", "length_ang": 1.732, "bond_order": 1.0, "charge": -1.03, "hydrogen_bonds_accepted": 2}, {"atoms": "Ge2–O3", "group": "OH", "length_ang": 1.813, "bond_order": 0.72, "charge": -0.92, "hydrogen_bonds_accepted": 0}, {"atoms": "Ge2–O6", "group": "O(Ge)", "length_ang": 1.822, "bond_order": 0.67, "charge": -0.94, "hydrogen_bonds_accepted": 1}, {"atoms": "Ge2–H11", "group": "H", "length_ang": 1.536, "bond_order": 0.87, "charge": -0.13}]}], "barrier": {"at_25_C_kJ_per_mol": {"ωB97M-V": 97.0, "PBE0-D3(BJ)": 84.1, "r²SCAN-D4": 46.6, "LC-ωPBE-D3(BJ)": 127.6, "ωB97M-V in C-PCM": 80.8}, "range_over_the_methods_kJ_per_mol": 81.0, "that_range_as_percent_of_ωB97M-V's_barrier": 83, "by_ωB97M-V_it_runs": "from the separate reactants to saddle 2", "its_parts_by_ωB97M-V_kJ_per_mol": {"energy_in_a_vacuum": -66.8, "the_continuum": 87.0, "zero_point_energy": 12.7, "thermal_enthalpy": -5.7, "minus_T_times_entropy": 69.8}, "the_same_rise_by_the_structures'_B3LYP-D4_kJ_per_mol": 84.8}, "rates": [{"celsius": 25, "barrier_by_ωB97M-V_kJ_per_mol": 97.0, "log10_of_the_rate_per_second_with_1_mol_per_L_of_etchant": {"ωB97M-V": -4.2, "PBE0-D3(BJ)": -1.9, "r²SCAN-D4": 4.6, "LC-ωPBE-D3(BJ)": -9.6, "ωB97M-V in C-PCM": -1.4}, "log10_of_the_dilute_rate_constant_from_the_separate_reactants_by_ωB97M-V_L_per_mol_s": -4.2}, {"celsius": 80, "barrier_by_ωB97M-V_kJ_per_mol": 109.2, "log10_of_the_rate_per_second_with_1_mol_per_L_of_etchant": {"ωB97M-V": -3.3, "PBE0-D3(BJ)": -1.4, "r²SCAN-D4": 4.2, "LC-ωPBE-D3(BJ)": -7.8, "ωB97M-V in C-PCM": -0.9}}], "net_reaction": {"about": "That bond's reaction with the neutral reagent, between separate molecules in the continuum with no explicit water, each at 1 mol/L but for water, which is pure. The path's own products may differ from these, as by taking up water. Against eight measured equilibria, ωB97M-V's net reactions are 28 kJ/mol (109%) too favourable for the four in which HF replaces a borate's OH, and 6 (47%) off on average for the rest.", "smiles": "OO + [OH][GeH]([OH])[GeH3] >> O + [OH][GeH]([OH])[O][GeH3]", "free_energy_at_25_C_kJ_per_mol": {"ωB97M-V": -373.8, "PBE0-D3(BJ)": -357.1, "r²SCAN-D4": -367.5, "LC-ωPBE-D3(BJ)": -372.7, "CCSD(T)": -381.3, "ωB97M-V in C-PCM": -374.1}, "energy_without_thermal_terms_by_ωB97M-V_kJ_per_mol": -387.8}, "other_saddles_or_held_points": {"about": "These are the structures' own B3LYP-D4 energies, with no thermal terms, above the reactants' complex. None is on the paths above.", "list": [{"between": ["the reactants' complex", "an adduct"], "is_a_saddle": true, "energy_kJ_per_mol": 34.3, "changing_bonds_ang": ["Ge–O 2.30", "O–H 1.23", "O–H 1.20"]}, {"between": ["the reactants' complex", "the products' complex"], "is_a_saddle": true, "energy_kJ_per_mol": 69.7, "changing_bonds_ang": ["Ge–Ge 2.61", "Ge–O 2.52", "O–O 1.69"]}]}, "starts_in_the_search": 7531, "series": ["Ge–GeH₃, with H or OH on the centre, in which what changes is the number of OH groups on the centre", "GeH(OH)₂–GeH₃ with each etchant"], "structures_ang": {"the separate cluster": ["O -1.047 -1.792 -0.688", "Ge -0.960 -0.060 -0.128", "O -1.459 -0.061 1.626", "Ge 1.295 0.834 -0.391", "H -0.234 -2.281 -0.481", "H -2.161 0.590 -0.828", "H -0.713 -0.266 2.212", "H 1.329 2.286 0.114", "H 2.259 -0.032 0.440", "H 1.692 0.783 -1.876"], "the reactants' complex": ["O -1.471 -1.547 0.420", "Ge -1.672 -0.293 1.728", "O -2.126 1.241 0.882", "Ge 0.417 -0.040 2.962", "O 0.405 -0.024 -1.840", "O -0.986 -0.386 -2.123", "O 0.148 2.098 -0.378", "O 1.171 -1.934 -0.234", "O 1.490 0.365 -4.201", "H -0.520 -1.802 0.315", "H -2.956 -0.684 2.477", "H -1.332 1.623 0.427", "H 0.200 0.921 4.145", "H 0.881 -1.409 3.492", "H 1.493 0.538 2.025", "H -1.293 -0.749 -1.260", "H 0.287 1.271 -0.960", "H 0.825 2.030 0.313", "H 1.755 -1.541 0.432", "H 0.961 -1.180 -0.880", "H 1.266 1.275 -4.445", "H 1.059 0.227 -3.298"], "saddle 1": ["O 0.990 0.885 -1.027", "Ge -0.194 1.391 0.272", "O 0.173 3.207 0.258", "Ge -2.502 1.156 -0.461", "O -0.328 -1.215 0.414", "O -1.358 -1.877 1.210", "O 1.846 -1.778 1.731", "O 3.344 -0.071 0.100", "O -0.128 -1.505 -2.128", "H 0.670 0.101 -1.526", "H 0.325 1.094 1.683", "H -0.162 3.633 -0.546", "H -3.268 0.156 0.430", "H -3.222 2.517 -0.391", "H -2.519 0.642 -1.912", "H -2.133 -1.300 1.093", "H 0.985 -1.557 1.236", "H 1.737 -1.388 2.611", "H 2.924 -0.699 0.731", "H 2.564 0.331 -0.349", "H -0.292 -1.544 -1.126", "H 0.547 -2.178 -2.302"], "intermediate 1": ["O 3.115 0.782 1.248", "Ge 1.197 0.590 1.072", "O 1.380 -0.652 -0.304", "Ge 0.759 2.902 0.390", "O -0.832 0.329 0.901", "O -1.344 -0.844 1.593", "O -0.292 -2.696 -0.170", "O -2.163 0.501 -1.387", "O -2.026 -2.126 -2.297", "H 3.491 1.301 0.521", "H 1.112 -0.038 2.479", "H 2.326 -0.827 -0.432", "H -0.507 3.062 -0.476", "H 1.963 3.444 -0.413", "H 0.593 3.795 1.639", "H -1.057 -1.591 1.013", "H 0.436 -2.017 -0.259", "H 0.123 -3.496 0.185", "H -3.054 0.796 -1.147", "H -1.663 0.450 -0.518", "H -2.138 -1.185 -2.026", "H -1.420 -2.478 -1.611"], "saddle 2": ["O 2.011 0.100 1.738", "Ge 1.243 1.011 0.265", "O -0.161 1.560 1.336", "Ge 1.653 -0.961 -1.370", "O 0.091 0.850 -1.229", "O -1.208 1.902 -1.573", "O -2.913 -0.171 -1.302", "O 0.164 -2.006 2.116", "O -2.060 -0.428 1.362", "H 2.845 -0.325 1.480", "H 2.153 2.238 0.039", "H 0.140 1.672 2.252", "H 2.027 -0.620 -2.830", "H 0.555 -2.045 -1.376", "H 2.920 -1.626 -0.747", "H -0.955 2.114 -2.487", "H -2.571 -0.891 -1.851", "H -2.305 0.597 -1.480", "H -0.658 -1.559 1.817", "H 0.851 -1.307 2.028", "H -2.393 -0.437 0.436", "H -1.430 0.334 1.376"], "the products' complex": ["O 0.549 1.189 -1.370", "Ge -0.736 0.034 -1.487", "O -0.130 -1.675 -1.511", "Ge -3.321 -0.673 0.356", "O 0.110 0.037 2.076", "O -1.739 0.159 0.027", "O 1.732 -1.720 0.613", "O 2.932 0.122 -1.086", "O 1.086 2.370 0.914", "H 0.866 1.937 0.026", "H -1.671 0.139 -2.701", "H 0.515 -1.811 -0.777", "H -4.017 -0.921 -0.993", "H -4.109 0.297 1.249", "H -3.006 -1.992 1.083", "H -0.632 0.017 1.425", "H 2.277 -1.088 0.086", "H 1.192 -1.138 1.199", "H 3.470 0.798 -0.649", "H 2.027 0.553 -1.226", "H 0.559 0.881 1.840", "H 2.048 2.483 0.904"]}, "run_times": ["search by a learned potential (OrbMol-v2) plus a model of solvation, 3 runs (11 to 22 atoms): 72 to 1,294 s each on 16 vCPUs (AMD EPYC).", "convergence of saddles, with the descents to their ends, by B3LYP-D4 in C-PCM water, in PySCF, 6 runs (22 atoms): 56 to 1,231 s each on 8 vCPUs (AMD EPYC, Intel Xeon).", "relaxation of the lowest candidates by B3LYP-D4 in C-PCM water, in PySCF, 3 runs (22 atoms): 312 to 333 s each on 8 vCPUs (AMD EPYC, Intel Xeon).", "vibrations by B3LYP-D4 in C-PCM water, in PySCF, 5 runs (22 atoms): 544 to 720 s each on 16 vCPUs (AMD EPYC).", "search by a learned potential (OrbMol-v2) plus a model of solvation, 3 runs (3 to 10 atoms): 10 to 240 s each on 4 vCPUs (AMD EPYC).", "relaxation of the lowest candidates by B3LYP-D4 in C-PCM water, in PySCF, 5 runs (3 to 12 atoms): 17 to 349 s each on 4 vCPUs (AMD EPYC, Intel Xeon).", "vibrations by B3LYP-D4 in C-PCM water, in PySCF, 5 runs (3 to 12 atoms): 7 to 213 s each on 4 vCPUs (AMD EPYC).", "def2-TZVPD single points in PySCF, in four functionals in SMD water, and in ωB97M-V also in C-PCM and a vacuum, 10 runs (3 to 22 atoms): 18 to 1,213 s each on 4 vCPUs (AMD EPYC, Intel Xeon)."]}